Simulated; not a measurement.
{"formula": "La2Au3ZnSi4", "space_group": "P-4m2", "property": "orbital make-up of the electronic states", "method": {"name": "r²SCAN, with Löwdin's projections of the states", "program": "our DFT code", "known_error": "In our tests on 61 crystals, our DFT code and VASP agreed within 0.05 eV on a centre and 1 point on a share nine times in ten, but another choice of orbitals often changes a share by 10 to 60% of itself, and typically moves a centre by 0.1 eV, or by 0.3 for an early metal's d and 0.7 for a metal's p."}, "notes": ["Our DFT code projects the states on free atoms' orbitals, made orthogonal by Löwdin's method, and our own script averages over energy, so counts and shares are approximate.", "A shell's centre is the mean energy of the middle 80% of its filled states, over all its element's atoms, and its marks are the means around their 10% and 90% points. Its count includes its share of the bonds, so a formally empty shell has one too.", "In our tests against measurement (in arXiv:1505.05245 and arXiv:2007.11150), r²SCAN put the d states of Zn and Cd 1.6 to 3.2 eV too high.", "Energies are from the Fermi level, and states are counted down to −12 eV, or −17 for La 5d, Zn 3d and Si 3p. A shell may have gaps between its marks, so its centre is a mean and needn't be a level. Weight in a distant band can pull a mark far out, and the centre too.", "Densities of states are of both spins, and are converged to about 5%, except beside narrow peaks and in dips. Those at the Fermi level are averaged over about 0.1 eV, so beside a steep edge they take in its tail.", "The rest of the states lies in shells that aren't named, such as most elements' outer s, or in no orbital, as between the atoms. Most metals' empty p shells aren't projected on, so their neighbours' counts and shares take in part of that weight.", "The d shell of La is wide enough to take in part of the neighbours' states, so its weight in the filled states and at the Fermi level can be too high.", "The f shell of La is empty in the free atom, so its count is mixed in from other states, and its weight in the filled states and at the Fermi level depends much on the projection.", "These states are calculated without spin–orbit coupling, which would split Au 5d."], "values": {"filled_shells": {"La 5d": {"electrons_per_atom": 2.3, "centre_eV": -3.02, "lower_mark_eV": -8.3, "upper_mark_eV": -0.6}, "La 4f": {"electrons_per_atom": 0.2, "centre_eV": -1.99, "lower_mark_eV": -6.3, "upper_mark_eV": -0.3}, "Au 5d": {"electrons_per_atom": 9.5, "centre_eV": -6.01, "lower_mark_eV": -7.5, "upper_mark_eV": -4.0}, "Zn 3d": {"electrons_per_atom": 9.9, "centre_eV": -7.82, "lower_mark_eV": -8.1, "upper_mark_eV": -7.4}, "Si 3p": {"electrons_per_atom": 3.1, "centre_eV": -3.7, "lower_mark_eV": -7.5, "upper_mark_eV": -0.9}}, "states_at_the_fermi_level_per_eV_per_atom": 0.21, "mean_states_per_eV_per_atom_in_ranges_from_the_fermi_level": {"−1.5 to 0 eV": 0.36, "−0.3 to 0 eV": 0.25, "0 to 0.3 eV": 0.21, "0 to 1.5 eV": 0.35}, "shares_at_the_fermi_level_percent": {"Si 3p": 41, "La 5d": 24, "Au 5d": 11, "La 4f": 7, "the rest": 16}, "states_at_the_fermi_level_per_eV_per_atom_of_its_element": {"La 5d": 0.26, "La 4f": 0.075, "Au 5d": 0.077, "Zn 3d": 0.01, "Si 3p": 0.22}}, "structure": {"cell": {"a": 4.374, "c": 10.181}, "sites": [["La", "2g", 0, 0.5, 0.2496], ["Au", "1a", 0, 0, 0], ["Au", "2g", 0, 0.5, 0.6237], ["Zn", "1b", 0.5, 0.5, 0], ["Si", "1c", 0.5, 0.5, 0.5], ["Si", "1d", 0, 0, 0.5], ["Si", "2g", 0, 0.5, 0.8679]], "relaxed_in": "r²SCAN", "starting_structure": "a calculated one from the Alexandria database"}, "ground_state": {"method": "r²SCAN", "program": "our DFT code", "energy_above_hull_meV_per_atom": 15, "magnetic_order": "none"}, "notes_on_the_results": {"notes": ["Within 1.5 eV of the Fermi level the density of states, per eV and atom and averaged over about 0.1 eV, is highest (0.70) at the upper end of that range. Within 1.5 eV of the Fermi level it is lowest (0.19) at +0.05 eV."]}, "run_times": {"this_property": ["Our DFT code, r²SCAN single point with density of states (10 atoms, 256 k-points, 1,575-point k-mesh for the density of states): 27 s on 16 vCPUs (AMD EPYC)."]}}